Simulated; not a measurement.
{"formula": "K2MnHf2Te6", "space_group": "C2/m", "property": "refractive index and optical absorption", "method": {"name": "r²SCAN+rVV10 by independent particles, moved to HSE06's gap, without excitons, local fields, phonons or spin–orbit coupling", "program": "dft", "known_error": "We have no test on magnets, and in our tests on 54 other crystals with direct gaps over 1.2 eV, it missed the refractive index measured below the gap by 3% on average."}, "notes": ["In a magnet one shift for all transitions is crude, and those within an ion's own shell, which colour many such crystals, are missing. If p, d or f levels of Te form a band edge, spin–orbit coupling mixes them, which can brighten a weak or forbidden transition, though not one that parity forbids, and can shrink the spread between polarisations.", "Spin–orbit coupling, which is left out, narrows the band gap by an estimated 0.32 eV, and may move the onsets by as much. A solar cell's efficiency could be far from this one.", "The onsets share the error of HSE06's gap. In our tests on eight chalcogenides of divalent manganese, HSE06 missed the measured gap by 0.3 eV on average, and was about 1 eV too narrow in the one oxide.", "The remaining notes are on the crystal's structure and ground state.", "Without a U, the gap in r²SCAN+rVV10 of a compound with moments on an open d shell can be several times too narrow.", "With spin–orbit coupling a gap in r²SCAN+rVV10 is usually too narrow, so it needn't be nearer the real one than the gap without.", "r²SCAN+rVV10 can choose the wrong magnetic order, or give one to a crystal that really has none."], "caution": "The crystal's structure or ground state is in some doubt; see the notes after the results.", "structure": {"cell": {"a": 7.18, "b": 12.446, "c": 8.594, "beta": 106.08}, "sites": [["K", "4g", 0, 0.1648, 0], ["Mn", "2c", 0, 0, 0.5], ["Hf", "4h", 0, 0.332, 0.5], ["Te", "4i", 0.2749, 0, 0.3012], ["Te", "8j", 0.2353, 0.1667, 0.6991]], "relaxed_in": "r²SCAN+rVV10", "starting_structure": "a calculated one from the Alexandria database"}, "values": {"refractive_index_at_long_wavelengths": 2.98, "electronic_permittivity": 8.91, "refractive_index_at_589_nm": 2.74, "refractive_index_at_589_nm_by_polarisation": {"along a": 2.74, "along b": 2.72, "perpendicular to the ab plane": 2.95}, "birefringence_at_long_wavelengths": 0.6, "birefringence_at_589_nm": 0.236, "abbe_number": null, "onset_of_direct_absorption_at_1_per_μm_eV": 1.43, "onset_above_band_gap_eV": 0.29, "onset_of_direct_absorption_at_10_per_μm_eV": 1.68, "direct_absorption_at_589_nm_per_μm": 20, "efficiency_of_an_ideal_solar_cell_0.5_μm_thick_by_direct_absorption_percent": 26.4}, "ground_state": {"method": "r²SCAN+rVV10", "program": "dft", "energy_above_hull_meV_per_atom": 21, "magnetic_order": "antiferromagnetic"}, "notes_on_the_results": {"notes": ["Every transition is moved up by 0.34 eV, which makes the least direct gap 1.15 eV, as in HSE06. That is also its band gap, to within 0.02 eV.", "The transition across r²SCAN+rVV10's least direct gap is weak: its Kane energy 2|p|²/m is 0.10 eV, as a mean over polarisations. That is summed over the 2 transitions within about 0.03 eV of the lowest. The first transition at that point whose mean Kane energy is 1 eV or more lies 0.45 eV higher.", "Some polarisation reaches 1 per μm at 1.39 eV, and at 1.76 eV all of them do, a spread of 0.37 eV. The first polarisation lies at 44° from b and the last perpendicular to the ab plane, 88° apart.", "Up to 8 eV, the mean ε₂, smoothed by 0.1 eV, has peaks of 9.2 at 1.9 eV, 9.7 at 2.6 eV, 7.7 at 5.0 eV and 7.7 at 6.7 eV.", "Light of 589 nm lies above the direct gap, so the index there is the real part of a complex one, which we haven't tested and which can change fast with the wavelength. The mean index doesn't rise from 656 nm to 486, where it is 3.31 and 3.19, so it has no Abbe number.", "Sunlight (AM1.5G) offers 43.0 mA/cm² above the band gap of 1.14 eV, of which a film 500 nm thick on a mirror, with no reflection at its front, absorbs 34.1. With only the radiative loss of a perfect absorber with that gap, a film's efficiency would be 26.4%.", "The remaining notes are on the crystal's structure and ground state.", "The ground state's band edges weren't searched for again with spin–orbit coupling, so its gap with that may be too wide."]}, "run_times": {"this_property": ["HSE06 single point with band energies, 2 runs (22 atoms, 12 k-points, bands at 7 k-points, spin-polarised): 2.4 to 3.4 min each on 32 vCPUs (Intel Xeon).", "PBEsol+U single point, 2 runs (22 atoms, 4 k-points, spin-polarised): 25 to 33 s each on 4 vCPUs (Intel Xeon).", "PBEsol+U search for the lowest filling of the orbitals (22 atoms, 4 k-points, spin-polarised, light settings): 45 s on 4 vCPUs (Intel Xeon).", "r²SCAN+rVV10 single point with independent-particle optics (22 atoms, 72 k-points, 338 bands, k·p interpolation between the k-points, spin-polarised): 8.5 min on 16 vCPUs (Intel Xeon).", "r²SCAN+rVV10 single point with independent-particle optics (22 atoms, 72 k-points, 1 k-point for the optics, 66 empty bands, spin-polarised): 6.0 min on 16 vCPUs (Intel Xeon).", "Together these used 7.1 vCPU-hours."]}}